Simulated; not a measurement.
{"material": "amorphous Zn₆₆Ga₃₄ oxide", "nominal_atomic_percent": {"Ga": 15.67, "O": 53.92, "Zn": 30.41}, "how_its_cells_were_made": "The learned potential PET-MAD-S 1.6 cooled 6 melts of about 102 atoms (starting temperature 2700 to 3400 K) at 66 to 210 K/ps, with its pressure corrected to DFT's, to 45% of their starting temperature, and then to 300 K in a few ps. VASP, in r²SCAN+rVV10 without spin, then relaxed each glass's atoms and volume at 0 K. Springs kept the hot anions from pairing. So fast a quench leaves more disorder than a real glass has, and the composition may really crystallise or unmix.", "cell": "Number 3 of 6. One cell's values scatter about the glass's.", "atoms_in_the_cell": {"Ga": 16, "O": 55, "Zn": 31}, "structure": {"method": "A learned potential's quench, last relaxed in r²SCAN+rVV10 by our DFT code.", "cubic_cell_side_angstrom": 10.928, "positions_angstrom": {"Ga": [[5.26, 2.75, 3.18], [0.81, 4.49, 2.34], [7.34, 7.3, 9.67], [8.14, 2.05, 4.03], [5.39, 7.03, 2.33], [8.49, 10.83, 10.1], [7.69, 8.05, 3.24], [1.93, 9.28, 5.1], [3.07, 1.31, 4.85], [2.61, 5.39, 8.67], [0.77, 0.38, 9.92], [6.55, 1.39, 8.79], [4.64, 7.08, 10.27], [0.24, 0.92, 4.11], [9.57, 8.08, 0.45], [5.24, 2.9, 6.22]], "O": [[3.41, 4.16, 9.9], [6.5, 10.59, 9.47], [3.44, 5.44, 7.1], [4.3, 6.66, 3.73], [0.93, 5.13, 9.46], [10.18, 7.23, 7.39], [9.38, 3.9, 7.69], [4.55, 10.79, 1.16], [1.08, 7.54, 4.25], [0.8, 10.09, 8.51], [8.66, 8.19, 4.74], [5.51, 9.87, 6.28], [0.19, 1.7, 5.77], [4.05, 2.98, 1.84], [7.03, 2.72, 2.62], [1.94, 1.27, 3.41], [6.01, 4.11, 7.41], [8.03, 5.46, 5.46], [3.36, 2.68, 6.01], [0.35, 10.06, 4.52], [3.49, 9.32, 4.14], [7.08, 6.31, 2.88], [10.2, 0.32, 10.93], [7.67, 0.27, 0.84], [4.79, 1.09, 4.06], [1.97, 5.73, 1.49], [6.19, 2.58, 10.14], [3.94, 9.77, 8.81], [6.09, 8.79, 2.61], [2.28, 0.92, 10.8], [10.05, 5.27, 2.26], [6.03, 8.21, 10.67], [8.59, 6.54, 10.82], [9.16, 8.69, 2.14], [5.22, 1.51, 7.56], [2.17, 8.17, 6.57], [9.02, 3.1, 0.08], [0.28, 8.07, 10.6], [0.59, 1.98, 8.89], [1.01, 3.08, 1.11], [7.82, 0.21, 4.02], [2.5, 0.04, 6.12], [7.04, 2.2, 5.65], [0.76, 4.95, 6.49], [9.37, 3.34, 4.4], [2.94, 7.12, 9.55], [5.8, 6.02, 9.26], [8.42, 1.16, 8.72], [5.92, 7.07, 5.89], [7.39, 7.89, 7.98], [9.92, 1.22, 2.81], [5.21, 3.94, 4.58], [4.65, 6.18, 0.93], [8.81, 9.01, 9.94], [1.77, 4.56, 3.88]], "Zn": [[7.24, 2.26, 0.76], [9.04, 4.88, 0.66], [2.44, 6.4, 3.43], [6.12, 5.61, 4.62], [6.46, 0.25, 5.33], [10.52, 3.51, 5.95], [5.32, 5.99, 7.29], [4.67, 8.26, 5.18], [8.16, 7.21, 6.36], [1.61, 3.2, 10.08], [7.82, 3.86, 6.57], [2.48, 4.37, 5.68], [8.71, 10.66, 2.39], [10.48, 5.43, 8.07], [5.35, 4.04, 9.32], [8.89, 5.13, 3.79], [3.81, 10.75, 10.38], [10.36, 8.47, 3.93], [6.17, 9.96, 0.57], [6.18, 9.36, 8.02], [4.55, 10.3, 2.95], [2.57, 1.73, 1.63], [1.35, 6.58, 10.87], [4.09, 10.91, 7.22], [3.56, 4.59, 1.0], [10.41, 8.56, 8.73], [2.41, 8.74, 8.34], [0.92, 0.74, 7.2], [10.29, 1.99, 1.1], [0.79, 6.85, 6.09], [9.6, 2.64, 9.1]]}}, "density": {"method": "The volume that VASP's r²SCAN+rVV10 gave after the learned potential's quench.", "known_error": "It was 4% from the measured density (root mean square) in 45 oxide glasses and dense films.", "g_per_cm3": 5.12}, "thermal_conductivity": {"method": "Calculated by the harmonic theory of Allen and Feldman, in r²SCAN+rVV10 without spin, by our plane-wave PAW DFT code. That relaxed the cell's atoms again at its volume, to 0.003 eV/Å, and found its force constants by perturbation theory, at 500 eV and Γ. They were interpolated to 4×4×4 wavevectors, with the long-ranged forces of the Born charges. A mode's diffusivity sums its couplings to the others by the heat flux, and we gave that sum's delta function a Gaussian's standard deviation of 0.93 meV, which is four spacings of the lower half of the modes. The modes have Bose–Einstein statistics, and the structure is frozen at every temperature. Anharmonicity, the long free paths of sound waves, any electrons' heat and a film's interfaces are left out.", "known_error": "It usually reads low, and it failed its check on films. For about 55 bulk oxide glasses at room temperature, it gave a median 0.8 of the measured value, and 0.65 to 1.1 for eight in ten. About a quarter of those were measured as diffusivities, which we multiplied by our own heat capacities. For 19 oxide and nitride films the median was 0.8 too, but that range was 0.5 to 1.6, and it predicted the changes between one laboratory's films no better than assuming none. In–Zn and In–Ga–Zn oxides read 0.45 to 0.75, and no oxide of Hf or Zr could be checked. Other temperatures are nearly unchecked, and the cold values can be much lower still, as Si₃N₄'s was at 100 K.", "at_300_k_w_per_m_k": 0.72, "along_x_y_and_z_at_300_k_w_per_m_k": [0.713, 0.696, 0.75], "by_temperature_w_per_m_k": {"100 K": 0.449, "150 K": 0.564, "200 K": 0.637, "250 K": 0.686, "300 K": 0.72, "400 K": 0.761, "500 K": 0.783, "600 K": 0.796}}, "dielectric_response": {"method": "Perturbation theory in r²SCAN+rVV10 by our DFT code, on a shifted 2×2×2 mesh, with the ions' part from the harmonic modes at Γ. One soft mode can dominate that part in a cell.", "known_error": "These weren't themselves checked against measurements. In 356 oxide cells both constants were a median 2% above those of a method in VASP, whose static constant erred by about 25% against measured oxides. That one was 1.6 to 1.8 times too high for five of nine films with much La or Zr, and only 0.4 to 0.6 of the four highest measured constants, those of Nb₂O₅, SrTa₂O₆, LaLuO₃ and a bismuth borate.", "electronic_dielectric_constant": 3.78, "static_dielectric_constant": 12.1, "mean_born_charges_e": {"Ga": 2.75, "O": -1.97, "Zn": 2.07}}, "notes_on_the_results": {"remarks": ["2 of the 6 melts showed Bragg peaks at first, and ended amorphous only when cooled again, faster."]}, "run_times": ["r²SCAN+rVV10 relaxation, perturbation theory with a field and Allen–Feldman sums in our DFT code (102 atoms): 677 s on 16 vCPUs (AMD EPYC)."]}